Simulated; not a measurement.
{"formula": "SmCo12B6", "space_group": "R-3m", "property": "orbital make-up of the electronic states", "method": {"name": "r²SCAN, with Löwdin's projections of the states", "program": "our DFT code", "known_error": "In our tests on 61 crystals, our DFT code and VASP agreed within 0.05 eV on a centre and 1 point on a share nine times in ten, but another choice of orbitals often changes a share by 10 to 60% of itself, and typically moves a centre by 0.1 eV, or by 0.3 for an early metal's d and 0.7 for a metal's p."}, "notes": ["Our DFT code projects the states on free atoms' orbitals, made orthogonal by Löwdin's method, and our own script averages over energy, so counts and shares are approximate.", "A shell's centre is the mean energy of the middle 80% of its filled states, over all its element's atoms, and its marks are the means around their 10% and 90% points. Its count includes its share of the bonds, so a formally empty shell has one too.", "Energies are from the Fermi level, and states are counted down to −12 eV, or −17 for Sm 5d and B 2p. A shell may have gaps between its marks, so its centre is a mean and needn't be a level. Weight in a distant band can pull a mark far out, and the centre too.", "Densities of states are of both spins, and are converged to about 5%, except beside narrow peaks and in dips. Those at the Fermi level are averaged over about 0.1 eV, so beside a steep edge they take in its tail.", "The rest of the states lies in shells that aren't named, such as most elements' outer s, or in no orbital, as between the atoms. Most metals' empty p shells aren't projected on, so their neighbours' counts and shares take in part of that weight.", "The d shell of Sm is wide enough to take in part of the neighbours' states, so its weight in the filled states and at the Fermi level can be too high.", "The remaining notes are on the crystal's structure and ground state.", "Sm is calculated as trivalent, with its 4f electrons held in the core, so their moment and levels are left out. Its PAW file is pslibrary's, regenerated with an added f projector that was set by agreement with VASP.", "r²SCAN puts the magnetic metals Cr, Fe and Co too low in energy beside many of their compounds, so one that has been made can seem unstable, most of all where that element is among its competing phases.", "r²SCAN can give a metal moments that are too large, or that the real one lacks, and can choose the wrong order."], "structure": {"cell": {"a": 9.365, "c": 7.376}, "sites": [["Sm", "3a", 0, 0, 0], ["Co", "18g", 0.3669, 0, 0.5], ["Co", "18h", 0.0911, 0.9089, 0.3684], ["B", "18h", 0.1485, 0.8515, 0.6215]], "relaxed_in": "r²SCAN", "starting_structure": "a calculated one from the Materials Project"}, "values": {"filled_shells": {"Sm 5d": {"electrons_per_atom": 2.1, "centre_eV": -2.98, "lower_mark_eV": -7.5, "upper_mark_eV": -0.7}, "Co 3d": {"electrons_per_atom": 7.8, "centre_eV": -2.31, "lower_mark_eV": -4.8, "upper_mark_eV": -0.5}, "B 2p": {"electrons_per_atom": 2.7, "centre_eV": -4.38, "lower_mark_eV": -6.8, "upper_mark_eV": -2.0}}, "states_at_the_fermi_level_per_eV_per_atom": 0.56, "mean_states_per_eV_per_atom_in_ranges_from_the_fermi_level": {"−1.5 to 0 eV": 1.22, "−0.3 to 0 eV": 0.77, "0 to 0.3 eV": 0.48, "0 to 1.5 eV": 0.6}, "shares_at_the_fermi_level_percent": {"Co 3d": 80, "B 2p": 9, "Sm 5d": 3, "the rest": 8}, "states_at_the_fermi_level_per_eV_per_atom_of_its_element": {"Sm 5d": 0.29, "Co 3d": 0.71, "B 2p": 0.16}}, "ground_state": {"method": "r²SCAN", "program": "our DFT code", "energy_above_hull_meV_per_atom": 8, "magnetic_order_without_4f_moments": "ferromagnetic"}, "notes_on_the_results": {"notes": ["Within 1.5 eV of the Fermi level the density of states, per eV and atom and averaged over about 0.1 eV, is highest (1.47) at −1.35 eV. Within 1.5 eV of the Fermi level it is lowest (0.40) at the upper end of that range."]}, "run_times": {"this_property": ["Our DFT code, r²SCAN single point with density of states (19 atoms, 7×7×7 k-mesh, 12×12×12 k-mesh for the density of states, spin-polarised): 1.9 min on 16 vCPUs (AMD EPYC)."]}}